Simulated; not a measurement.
{"formula": "ZrPtAl", "space_group": "P-62m", "property": "Bader charges", "method": {"name": "r²SCAN, with Bader's analysis of the density", "program": "our DFT code", "known_error": "In our tests on over 100 crystals, our DFT code's and VASP's mean charges of an element differed by 0.01 e in the median, and by about 0.3 e at most, in perchlorates, where our DFT code's match a calculation with all the electrons."}, "notes": ["Sites are numbered by element in the order of the structure's list, and are given only where an element's atoms differ by 0.05 e or more.", "A Bader charge is not an oxidation state: in a salt it's usually smaller, and in an alloy it also counts how the atoms share the space.", "Our own script averages the atoms' charges, and gives any maximum of the density on a bond between two like atoms of a non-metal or metalloid to those atoms.", "Electrons between the atoms, as in an electride, count as an atom's unless the density has a maximum there.", "The values leave out spin–orbit coupling."], "values": {"mean_charges_e": {"Zr": 1.72, "Pt": -3.38, "Al": 1.66}, "charges_of_unlike_sites_e": {"Pt1": -3.84, "Pt2": -3.15}, "mean_basin_volumes_Å3": {"Zr": 13.9, "Pt": 31.4, "Al": 7.9}}, "structure": {"cell": {"a": 6.799, "c": 3.986}, "sites": [["Zr", "3f", 0.4145, 0, 0], ["Pt", "1a", 0, 0, 0], ["Pt", "2d", "1/3", "2/3", 0.5], ["Al", "3g", 0.7523, 0, 0.5]], "relaxed_in": "r²SCAN", "starting_structure": "a calculated one from the Materials Project"}, "ground_state": {"method": "r²SCAN", "program": "our DFT code", "energy_above_hull_meV_per_atom": 0, "magnetic_order": "none"}, "run_times": {"this_property": ["Our DFT code, r²SCAN single point with Bader charges (9 atoms, 832 k-points): 40 s on 4 vCPUs (Intel Xeon)."]}}